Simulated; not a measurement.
{"material": "WTe₂ on WSSe", "family": "stacked monolayers of transition-metal dichalcogenides", "design": {"first": "WSSe", "second": "WTe2"}, "what": "The band offsets of one monolayer on another. The barrier for an electron is the second sheet's conduction edge less the first's, and for a hole the first's valence edge less the second's. Where a sheet's two faces are of different elements, the one named last faces the other sheet. A polar sheet's free structure may be given either way up. No sheet's stability was tested. Structures are Cartesian, in Å.", "method": "Each free sheet is relaxed in r²SCAN+rVV10 within its structure type, after a rough relaxation in PBEsol. Its band edges against the vacuum are HSE06's, with r²SCAN's shift by spin–orbit coupling. A slightly strained common cell, relaxed in r²SCAN+rVV10, adds the dipole that joining makes. It stands for a twisted or incommensurate stack, on which the spacing and binding depend. The sheets' mixing of states and screening of each other are left out, as are excitons, and an alloy is one ordered cell. All is in VASP, without spin polarisation.", "check_against_measurements": {"summary": "Five measured barriers for electrons, all between dichalcogenides of Mo, W or Pt, were missed by 0.07 eV on average, and the difference between two that share a sheet by 0.13 eV, against 0.29 for predicting no change. Three are differences of excitons' energies that neglect their binding, so are probably too small (Baranowski 2017, Catanzaro 2023, Zhao 2024), one is converted from a valence offset (Li 2021, with Goryca 2019's gaps), and the only one from tunnelling spectra was missed by 0.26 eV (Zhang 2025). No polar sheet, no sheet of Zr, Hf or Pd, and no gap or binding energy was checked.", "properties": {"barrier for electrons": {"bar": "missed, with only five measured junctions and four independent changes, where it asks for six of each (their error in a change was 0.13 eV, against 0.29 for predicting none)", "least_change_taken_as_resolved": "0.3 eV"}}, "failed": {"barrier for holes": "an error in a change of 1.12 eV, against a bar of 0.35 and 1.07 for predicting no change, mostly through three doubtful measurements among nine"}}, "warnings": ["This is the prismatic form of WTe₂. The monolayer that is grown has the distorted 1T′ structure instead, with a far smaller gap (Tang et al., arXiv:1703.03151)."], "caution": "Some of these results are doubtful; see the notes after them.", "first": {"name": "WSSe", "formula": "WSeS", "structure_type": "trigonal prisms, like MoS₂", "edges_against_the_facing_vacuum_eV": {"r2SCAN": {"valence": -5.272, "conduction": -3.432}, "HSE06": {"valence": -5.459, "conduction": -3.272}, "HSE06_with_spin_orbit_shift": {"valence": -5.229, "conduction": -3.325}}, "edges_in_this_cell's_zone": ["K", "K"], "gap_eV": 1.904, "least_direct_gap_eV": 1.904, "vacuum_rise_from_far_to_facing_side_eV": -0.709, "before_relaxing": {"symbols": ["S", "W", "Se"], "cell": [[3.1702, 0.0, 0.0], [-1.5851, 2.745474, 0.0], [0.0, 0.0, 17.387262]], "positions": [[0.0, 1.830316, 7.0], [0.0, 0.0, 8.583144], [0.0, 1.830316, 10.387262]]}, "relaxed": {"symbols": ["S", "W", "Se"], "cell": [[3.237731, 0.0, 0.0], [-1.618866, 2.803957, 0.0], [0.0, 0.0, 17.230382]], "positions": [[-0.0, 1.869305, 7.0], [-0.0, 0.0, 8.529773], [-0.0, 1.869305, 10.230382]]}}, "second": {"name": "WTe2", "formula": "WTe2", "structure_type": "trigonal prisms, like MoS₂", "edges_against_the_facing_vacuum_eV": {"r2SCAN": {"valence": -4.834, "conduction": -3.668}, "HSE06": {"valence": -4.999, "conduction": -3.532}, "HSE06_with_spin_orbit_shift": {"valence": -4.718, "conduction": -3.578}}, "edges_in_this_cell's_zone": ["K", "K"], "gap_eV": 1.139, "least_direct_gap_eV": 1.139, "vacuum_rise_from_far_to_facing_side_eV": -0.0, "before_relaxing": {"symbols": ["Te", "W", "Te"], "cell": [[3.6025, 0.0, 0.0], [-1.80125, 3.119857, 0.0], [0.0, 0.0, 17.598054]], "positions": [[-0.0, 2.079904, 7.0], [0.0, 0.0, 8.799027], [-0.0, 2.079904, 10.598054]]}, "relaxed": {"symbols": ["Te", "W", "Te"], "cell": [[3.541878, 0.0, 0.0], [-1.770939, 3.067357, 0.0], [0.0, 0.0, 17.598324]], "positions": [[-0.0, 2.044904, 7.0], [-0.0, 0.0, 8.799162], [-0.0, 2.044904, 10.598324]]}}, "alignment": "type I, with both carriers lowest in WTe₂", "barriers_from_first_into_second_eV": {"electron": -0.257, "hole": -0.507}, "stack": {"principal_strains": [[-0.0175, -0.0175], [0.0184, 0.0184]], "spacing_A": 3.756, "rigid_binding_meV_per_A2": 17.54, "rise_of_second_sheet_by_the_dipole_eV": -0.004, "before_relaxing": {"symbols": ["S", "W", "Se", "S", "W", "Se", "S", "W", "Se", "S", "W", "Se", "S", "W", "Se", "S", "W", "Se", "S", "W", "Se", "S", "W", "Se", "S", "W", "Se", "Te", "W", "Te", "Te", "W", "Te", "Te", "W", "Te", "Te", "W", "Te", "Te", "W", "Te", "Te", "W", "Te", "Te", "W", "Te"], "cell": [[9.543595, 0.0, 0.0], [-4.771798, 8.264996, 0.0], [0.0, 0.0, 24.257706]], "positions": [[0.0, 1.836666, 7.0], [0.0, 0.0, 8.529773], [0.0, 1.836666, 10.230382], [-1.590599, 4.591665, 7.0], [-1.590599, 2.754999, 8.529773], [-1.590599, 4.591665, 10.230382], [-3.181198, 7.346664, 7.0], [-3.181199, 5.509997, 8.529773], [-3.181198, 7.346664, 10.230382], [3.181199, 1.836666, 7.0], [3.181198, 0.0, 8.529773], [3.181199, 1.836666, 10.230382], [1.590599, 4.591665, 7.0], [1.590599, 2.754999, 8.529773], [1.590599, 4.591665, 10.230382], [0.0, 7.346664, 7.0], [-0.0, 5.509997, 8.529773], [0.0, 7.346664, 10.230382], [6.362397, 1.836666, 7.0], [6.362397, 0.0, 8.529773], [6.362397, 1.836666, 10.230382], [4.771798, 4.591665, 7.0], [4.771798, 2.754999, 8.529773], [4.771798, 4.591665, 10.230382], [3.181199, 7.346664, 7.0], [3.181198, 5.509997, 8.529773], [3.181199, 7.346664, 10.230382], [5.081798, 2.924999, 17.257706], [5.763483, 4.892855, 15.458544], [5.081798, 2.924999, 13.659382], [0.991685, 7.647854, 17.257706], [6.445168, 1.350714, 15.458544], [0.991685, 7.647854, 13.659382], [1.673371, 4.105713, 17.257706], [2.355056, 6.073569, 15.458544], [1.673371, 4.105713, 13.659382], [2.355056, 0.563572, 17.257706], [3.036741, 2.531427, 15.458544], [2.355056, 0.563572, 13.659382], [-1.735056, 5.286427, 17.257706], [-1.053371, 7.254282, 15.458544], [-1.735056, 5.286427, 13.659382], [8.490225, 1.744286, 17.257706], [-0.371685, 3.712141, 15.458544], [8.490225, 1.744286, 13.659382], [4.400112, 6.467141, 17.257706], [0.31, 0.17, 15.458544], [4.400112, 6.467141, 13.659382]]}, "relaxed": {"symbols": ["S", "W", "Se", "S", "W", "Se", "S", "W", "Se", "S", "W", "Se", "S", "W", "Se", "S", "W", "Se", "S", "W", "Se", "S", "W", "Se", "S", "W", "Se", "Te", "W", "Te", "Te", "W", "Te", "Te", "W", "Te", "Te", "W", "Te", "Te", "W", "Te", "Te", "W", "Te", "Te", "W", "Te"], "cell": [[9.543595, 0.0, 0.0], [-4.771798, 8.264996, 0.0], [0.0, 0.0, 24.583866]], "positions": [[0.000688, 1.835541, 7.002072], [0.000142, -0.000361, 8.554054], [0.003745, 1.838167, 10.273409], [-1.590128, 4.591425, 7.000306], [-1.590524, 2.753517, 8.550646], [-1.588643, 4.587515, 10.270557], [-3.181884, 7.346822, 7.002898], [6.362839, 5.508606, 8.55187], [-3.180651, 7.345094, 10.277414], [3.183245, 1.837706, 7.002107], [3.180675, 0.000983, 8.552379], [3.181488, 1.839177, 10.278855], [1.590153, 4.59278, 7.0], [1.592239, 2.756384, 8.550124], [1.589344, 4.595478, 10.268495], [-0.000813, 7.346259, 7.001232], [-0.000873, 5.510217, 8.548404], [-0.004408, 7.345109, 10.274481], [6.36078, 1.836953, 7.002334], [6.360327, -0.000113, 8.552446], [6.363945, 1.834577, 10.280074], [4.77217, 4.589981, 7.002072], [4.772572, 2.755247, 8.554858], [4.772418, 4.592894, 10.278653], [3.18154, 7.347498, 7.002763], [3.181735, 5.510444, 8.551035], [3.178421, 7.34736, 10.276863], [5.081705, 2.92516, 17.583372], [5.762373, 4.89272, 15.807015], [5.080898, 2.923946, 14.027757], [0.991621, 7.647629, 17.583723], [6.444565, 1.351526, 15.80836], [0.995333, 7.650177, 14.031198], [1.673073, 4.105786, 17.583866], [2.355558, 6.073687, 15.807501], [1.674273, 4.101569, 14.035696], [2.354802, 0.563237, 17.58333], [3.03748, 2.529922, 15.807926], [2.355973, 0.563637, 14.029149], [-1.73517, 5.286537, 17.583653], [-1.052549, 7.254927, 15.807576], [-1.735692, 5.290328, 14.034014], [8.49051, 1.744449, 17.58363], [-0.37261, 3.712054, 15.807742], [8.485613, 1.744509, 14.031375], [4.400027, 6.467095, 17.583172], [0.310056, 0.169896, 15.806521], [4.401167, 6.465877, 14.029156]]}}, "notes_on_the_results": {"warnings": ["One barrier is too near zero for this method to settle the type of alignment."]}, "run_times": ["r²SCAN+rVV10 relaxation of a free sheet in VASP, on 10×10 k-points (3 atoms): 328 s on 16 vCPUs (Intel Xeon).", "r²SCAN and HSE06 bands of a free sheet in VASP, on 18×18 k-points, 2 runs (3 atoms): 364 to 591 s each on 16 vCPUs (AMD EPYC).", "r²SCAN bands of a free sheet with spin–orbit coupling in VASP, on 36×36 k-points, 2 runs (3 atoms): 452 to 524 s each on 16 vCPUs (AMD EPYC).", "r²SCAN+rVV10 relaxation of a free sheet in VASP, on 9×9 k-points (3 atoms): 290 s on 16 vCPUs (Intel Xeon).", "r²SCAN+rVV10 search for the stack's spacing in VASP, on 3×3 k-points (48 atoms): 4,969 s on 16 vCPUs (Intel Xeon).", "r²SCAN+rVV10 relaxation of the stack in VASP, on 3×3 k-points (48 atoms): 4,794 s on 16 vCPUs (Intel Xeon).", "r²SCAN+rVV10 energy and dipole of the stack in VASP, on 3×3 k-points (48 atoms): 1,018 s on 16 vCPUs (AMD EPYC).", "r²SCAN+rVV10 energy and dipole of the stack's lower sheet in VASP, on 3×3 k-points (27 atoms): 472 s on 16 vCPUs (Intel Xeon).", "r²SCAN+rVV10 energy and dipole of the stack's upper sheet in VASP, on 3×3 k-points (21 atoms): 831 s on 16 vCPUs (Intel Xeon)."]}